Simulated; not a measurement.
{"formula": "Er3Al5O12", "space_group": "Ia-3d", "property": "lattice thermal conductivity", "of": {"temperature_K": 300}, "method": {"name": "the phonons' Boltzmann equation with three-phonon, four-phonon and isotope scattering, and wave-like tunnelling between branches, on forces from r²SCAN", "program": "Our DFT code, phono3py 4.13 and FourPhonon 1.3, with our own scripts for the force constants and the isotopes' scattering", "known_error": "In our test of r²SCAN near 300 K on 44 crystals that are bonded in three dimensions, it lay typically 13% above single crystals' measured values and 50% above polycrystals', and one in ten was off by a factor of 2. Our tests used an earlier version of our scripts."}, "notes": ["The conductivity is a mean over directions, for the perfect lattice as it is at 0 K, whether or not that survives to this temperature.", "The force constants were fitted to the forces in 18 randomly displaced supercells, with Born charges found by perturbation theory in our DFT code with r²SCAN.", "The strongest bonds set the cubic forces' share, which says little of a loosely held atom.", "The carriers' medians are weighted by the heat that each mode carries, and that of the free path needn't be the product of the other two. These medians follow whichever modes still carry the heat, so more scattering can raise them.", "Branches are counted from the lowest at each wavevector.", "The phonons' mesh has 125 wavevectors, and a listed mode's share of the heat is that of all its equivalent wavevectors together. The modes nearest Γ also stand for the longer waves that the mesh misses, so their shares, and those of the lowest frequencies, depend on the mesh.", "Tunnelling between branches is in the conductivity, and is left out of the shares of the heat and of the medians.", "The 4f levels of Er, which scatter phonons and hold heat in a real crystal, are left out.", "Wavevectors q are in the reciprocal axes of the conventional cell.", "Our tests of these vibrations against measurement had no crystal with a partly filled 4f shell in the core.", "The remaining notes are on the crystal's structure and ground state.", "Er is calculated as trivalent, with its 4f electrons held in the core, so their moment and levels are left out. Its PAW file is pslibrary's, regenerated with an added f projector that was set by agreement with VASP.", "The gap in r²SCAN is usually too narrow, but the 4f levels that are left out, above all Pr's and Tb's, can really lie inside a wide gap, and make the real one narrower still."], "structure": {"cell": {"a": 11.932}, "sites": [["Er", "24c", 0.125, 0, 0.25], ["Al", "16a", 0, 0, 0], ["Al", "24d", 0.375, 0, 0.25], ["O", "96h", 0.0301, 0.0517, 0.6493]], "relaxed_in": "r²SCAN", "starting_structure": "a measured one from the Crystallography Open Database"}, "values": {"conductivity_W_per_m_K": null, "isotopically_pure_conductivity_W_per_m_K": null, "conductivity_in_100_nm_grains_W_per_m_K": 3.8, "frequency_below_which_heat_is_carried_in_100_nm_grains_cm-1": {"50%": 67, "90%": 353}, "percent_of_heat_by_the_lowest_three_branches_in_100_nm_grains": 64, "lattice_thermal_diffusivity_mm2_per_s": null, "isochoric_heat_capacity_MJ_per_m3_K": 2.72, "heat_carriers": null, "frequency_below_which_heat_is_carried_cm-1": {"50%": 55, "90%": 149}, "percent_of_heat_by_frequency_cm-1": {"0 to 50": 40, "50 to 100": 47, "100 to 150": 3, "150 to 200": 2, "200 to 250": 1, "250 to 300": 1, "300 to 350": 1, "over 350": 4}, "percent_of_heat_by_branch": {"1": 20, "2": 39, "3": 26, "4": 1, "5": 0, "6": 0, "7 to 240": 13}, "modes_that_carry_the_most_heat": [{"branch": 2, "at": "q = (1/5, 1/5, 0)", "equivalent_wavevectors": 12, "frequency_cm-1": 33, "speed_km_per_s": 4.0, "lifetime_ps": 120, "percent_of_heat": 22.9}, {"branch": 3, "at": "q = (1/5, 1/5, 0)", "equivalent_wavevectors": 12, "frequency_cm-1": 56, "speed_km_per_s": 6.7, "lifetime_ps": 43, "percent_of_heat": 22.4}, {"branch": 1, "at": "q = (1/5, 1/5, 0)", "equivalent_wavevectors": 12, "frequency_cm-1": 33, "speed_km_per_s": 4.0, "lifetime_ps": 46, "percent_of_heat": 8.5}, {"branch": 2, "at": "q = (2/5, 1/5, 1/5)", "equivalent_wavevectors": 24, "frequency_cm-1": 55, "speed_km_per_s": 3.5, "lifetime_ps": 26, "percent_of_heat": 5.5}, {"branch": 1, "at": "q = (2/5, 0, 0)", "equivalent_wavevectors": 6, "frequency_cm-1": 46, "speed_km_per_s": 3.7, "lifetime_ps": 60, "percent_of_heat": 4.1}, {"branch": 2, "at": "q = (2/5, 0, 0)", "equivalent_wavevectors": 6, "frequency_cm-1": 46, "speed_km_per_s": 3.7, "lifetime_ps": 60, "percent_of_heat": 4.1}, {"branch": 1, "at": "q = (2/5, 1/5, 1/5)", "equivalent_wavevectors": 24, "frequency_cm-1": 55, "speed_km_per_s": 3.5, "lifetime_ps": 18, "percent_of_heat": 3.8}, {"branch": 2, "at": "q = (3/5, 1/5, 0)", "equivalent_wavevectors": 24, "frequency_cm-1": 68, "speed_km_per_s": 3.0, "lifetime_ps": 24, "percent_of_heat": 3.2}], "heat_capacity_weighted_anharmonic_linewidth_percent_of_frequency": 1.4, "cubic_forces_at_classical_thermal_displacements_percent_of_harmonic": 13, "four_phonon_percent_of_heat_carrying_phonons_scattering": null, "tunnelling_percent_of_conductivity": null}, "ground_state": {"method": "r²SCAN", "program": "our DFT code", "energy_above_hull_meV_per_atom": 0, "magnetic_order_without_4f_moments": "none"}, "notes_on_the_results": {"notes": ["The isotopes' scattering is by Tamura's formula, with each atom's density of modes from our own sum over 4,166 wavevectors, in place of phono3py's widths.", "The bulk crystal's conductivity isn't settled, since in the relaxation-time approximation it changes by 23% between a coarser mesh of phonons and this one. That goes for the figures that rest on it too, and the value in grains and the shares of the heat are only rough.", "The conductivity would be 5% higher without four-phonon scattering, and unchanged in the relaxation-time approximation.", "Our own correction for the longest sound waves, which phono3py's mesh samples poorly, gives 22% of the conductivity.", "The grains' walls are taken to scatter every phonon. The conductivity in grains includes 1.0 W/(m K) of tunnelling, which was calculated again with the walls' scattering added to the modes' widths.", "Tunnelling isn't calculated again for the mean values without four-phonon scattering and with one isotope of each element, but is held at 1.0 W/(m K).", "By the fitted force constants, the lowest optical mode at Γ is 92 cm⁻¹, with 92% of its kinetic energy on Er; and the lowest mode of the waves that double the cell, at N, is 73 cm⁻¹, moving the atoms mostly across the wavevector, with 79% of its kinetic energy on Er and 13% on O. A mode can be low because its atoms are heavy, so these shares needn't show which atom is held most loosely.", "A separate calculation of its harmonic spectrum, by frozen waves, found no imaginary mode at its own wavevectors."]}, "run_times": {"this_property": ["Drawing of randomly displaced supercells: 5 s on 4 vCPUs (AMD EPYC).", "Our DFT code, r²SCAN single point, 22 runs: from 22 s (320 atoms, 1 k-point) to 79 s (400 atoms, 2 k-points) on 16 vCPUs, summing to 16 min.", "Our DFT code, r²SCAN DFPT permittivity and Born charges with their ground state (80 atoms, 3×3×3 k-mesh): 3.8 min on 16 vCPUs (AMD EPYC).", "phono3py and FourPhonon, phonon Boltzmann transport with three-phonon scattering and randomly sampled four-phonon processes, after a fit of force constants to given forces (80 atoms, 125 three-phonon q-points): 9.7 min on 60 vCPUs (AMD EPYC).", "Together these used 15 vCPU-hours."]}}